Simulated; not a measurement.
{"formula": "Hf4ZnInC2", "space_group": "P-6m2", "property": "plasma frequency and Fermi velocity", "method": {"name": "r²SCAN", "program": "The DFT code and BoltzTraP2 26.3.1", "known_error": "In our tests on 28 metals, its plasma frequencies missed the measured ones by 13% in the median and were mostly too high, most of all in the magnets Fe and FeSn, at 1.7 and 2.6 times the measured."}, "notes": ["BoltzTraP2 interpolated the bands from 320 irreducible k-points. The sums over the Fermi surface are at 300 K, without spin–orbit coupling. The plasma frequency is Drude's, unscreened. All electrons are taken to have one mean free path λ, which isn't calculated. Correlations that make electrons heavier are left out."], "structure": {"cell": {"a": 3.286, "c": 14.504}, "sites": [["Hf", "2g", 0, 0, 0.3286], ["Hf", "2h", "1/3", "2/3", 0.1575], ["Zn", "1a", 0, 0, 0], ["In", "1d", "1/3", "2/3", 0.5], ["C", "2i", "2/3", "1/3", 0.2442]], "relaxed_in": "r²SCAN", "starting_structure": "a calculated one from the Open Quantum Materials Database"}, "values": {"plasma_frequency_eV": 4.2, "rms_fermi_velocity_1e5_m_per_s": 5.44, "resistivity_times_mean_free_path_1e-16_ohm_m2": 16.3, "lowest_plasma_frequency_eV": 1.6, "highest_plasma_frequency_eV": 5.02, "resistivity_times_mean_free_path_along_best_axis_1e-16_ohm_m2": 11.6, "resistivity_times_mean_free_path_along_worst_axis_1e-16_ohm_m2": 83.5}, "ground_state": {"method": "r²SCAN", "program": "dft", "energy_above_hull_meV_per_atom": 59, "magnetic_order": "none"}, "notes_on_the_results": {"notes": ["The plasma frequency is 5.02 eV in the ab plane and 1.60 along c, with a root mean square of 4.20. On their own k-mesh, these sums have 0.39 states per eV and atom at the Fermi level.", "The resistivity times λ is 11.6 × 10⁻¹⁶ Ω m² in the ab plane and 83.5 along c, with a harmonic mean of 16.3."]}, "run_times": {"this_property": ["r²SCAN single point with band energies, 2 runs (8 atoms, 432 k-points): 22 s (bands at 72 k-points) and 30 s (bands at 132 k-points) on 4 vCPUs (AMD EPYC).", "r²SCAN single point with band energies, 3 runs (8 atoms, 432 k-points, bands at 320 k-points): 18 to 24 s each on 16 vCPUs (AMD EPYC), summing to 60 s.", "BoltzTraP2, band interpolation and Boltzmann transport, 3 runs (8 atoms, 5 bands): from 4 s (132 irreducible k-points) to 6 s (320 irreducible k-points) on 4 vCPUs (Intel Xeon), summing to 15 s.", "Together these used 20 vCPU-minutes."]}}